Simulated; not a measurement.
{"material": "amorphous Al₃₇Si₃₇Hf₂₆ oxide", "family": "amorphous high-κ oxides", "design": {"base": "Hf", "second": "Si", "second_percent": 37, "third": "Al", "third_percent": 37, "fourth": null, "fourth_percent": 0, "nitrogen": 0}, "nominal_atomic_percent": {"Al": 13.14, "Hf": 9.24, "O": 64.48, "Si": 13.14}, "method": "One cell of this glass, which learned potentials quenched from the melt and DFT then relaxed. One cell's values scatter about the glass's. Springs kept the hot anions from pairing. So fast a quench leaves more disorder than a real glass has, and the composition may really crystallise or unmix. VASP then calculated the cells in r²SCAN+rVV10 at one k-point, without spin. A cell counts as relaxed if no force is over 0.15 eV/Å. A learned potential proposes how the ions follow a strain or a field, and directions in which it slides are pinned. That can leave one cell's modulus a fifth too high. The moduli are Voigt's averages, an upper bound. Neighbours are counted within 1.32 times the cation's usual distance to its three nearest anions, and their means are over the cations. The mean bond length averages each kind of bond's median. The formation energy is from the elements' crystals and molecules, whose runs had their own cutoff and k-meshes, with no correction. The electrons' responses are plain r²SCAN's. The spectrum is of independent electrons on a finer mesh, with the empty bands raised by HSE06's shift. Tauc's line is fitted where α is 30,000 to 200,000 per cm, and no gap is given where it ends well below the cells' lowest transitions. The index is at 633 nm, from ε∞ in a finite field, with that spectrum's dispersion.", "check_against_measurements": {"summary": "Against measurements on dense films and bulk glasses of oxides and oxynitrides, this method's mean error, and its root-mean-square error in a change, were: density 1% low and 5% (45 cases); Young's modulus 18% low and 21% (29 cases); index 1% high and 3% (34 cases); dielectric constant κ 3% low and 37% (76 cases); Tauc gap 13% low and 23% (31 cases, and 1 with no value). Over amorphous materials of all sorts, they were 1% high and 2% for 50 bond lengths, and 1% high and 13% for 53 coordination numbers. No formation energy or thermal conductivity was compared.", "properties": {"density": {"bar": "met", "least_change_taken_as_resolved": "12%"}, "Young's modulus": {"bar": "missed, with an error in a change of 21% (23% among films), against a bar of 11% and 64% for predicting no change", "least_change_taken_as_resolved": "26%"}, "refractive index": {"bar": "missed, with an error in a change of 4.1% among films, against a bar of 3.5% and 19% for predicting no change", "least_change_taken_as_resolved": "7%"}, "dielectric constant κ": {"bar": "missed, with an error in a change of 37% (45% among films), against a bar of 15% and 90% for predicting no change", "least_change_taken_as_resolved": "57%"}, "Tauc gap": {"bar": "missed, with an error in a change of 23%, against a bar of 9% and 39% for predicting no change", "least_change_taken_as_resolved": "26%"}, "mean bond length": {"bar": "missed, with an error in a change of 2.7% among films, against a bar of 2% and 22% for predicting no change", "least_change_taken_as_resolved": "4%"}, "mean coordination number": {"bar": "missed, with an error in a change of 13% (15% among films), against a bar of 10% and 69% for predicting no change", "least_change_taken_as_resolved": "17%"}}}, "atoms_in_the_cell": {"Al": 14, "Hf": 9, "O": 65, "Si": 13}, "density_g_per_cm3": 4.596, "youngs_modulus_gpa": 136.938, "mean_coordination": 4.889, "mean_bond_length_angstrom": 1.852, "formation_energy_ev_per_atom": -3.244, "static_dielectric_constant": 9.627, "refractive_index": 1.725, "tauc_gap_ev": 6.222, "bulk_modulus_gpa": 100.978, "shear_modulus_gpa": 53.744, "electronic_dielectric_constant": 2.923, "hse06_gap_between_levels_at_gamma_ev": 5.822, "failures": [], "structure_from_the_learned_potential": {"cubic_cell_side_angstrom": 10.739, "positions_angstrom": {"Al": [[7.837, 6.107, 0.873], [9.232, 3.311, 6.991], [4.716, 2.023, 1.213], [1.902, 3.491, 10.732], [4.14, 5.528, 3.752], [3.451, 9.097, 9.118], [4.115, 2.348, 4.417], [7.694, 3.493, 0.016], [0.582, 1.982, 2.321], [8.944, 9.851, 9.807], [2.853, 10.655, 3.297], [9.021, 0.122, 6.355], [5.952, 2.891, 6.788], [1.233, 10.234, 0.531]], "Hf": [[8.862, 6.491, 8.971], [3.212, 1.429, 9.103], [6.859, 8.74, 7.579], [10.418, 1.549, 9.097], [6.987, 1.329, 9.09], [1.194, 1.024, 6.027], [10.118, 7.845, 2.032], [2.21, 6.754, 0.366], [4.751, 0.114, 6.357]], "O": [[2.562, 10.4, 10.112], [8.047, 9.407, 6.257], [4.961, 2.037, 8.075], [3.574, 10.363, 7.883], [3.837, 4.035, 4.503], [1.734, 5.592, 7.46], [7.769, 6.218, 5.204], [3.166, 1.316, 5.651], [3.012, 5.674, 2.314], [4.825, 0.393, 0.468], [4.334, 9.923, 4.485], [1.004, 8.482, 0.904], [8.22, 6.76, 2.604], [6.059, 5.459, 3.391], [10.547, 7.112, 8.226], [1.367, 0.411, 2.076], [1.436, 5.172, 10.44], [3.421, 9.466, 2.189], [1.423, 7.961, 6.286], [8.705, 2.353, 9.903], [7.957, 5.053, 10.048], [5.082, 8.091, 8.831], [1.126, 4.905, 4.162], [9.793, 3.84, 5.392], [2.225, 7.788, 8.942], [6.323, 8.062, 3.978], [8.85, 9.395, 1.7], [8.796, 0.219, 8.396], [9.597, 2.072, 2.461], [10.614, 3.641, 8.283], [1.476, 1.124, 8.04], [6.129, 9.353, 1.713], [3.987, 6.095, 10.393], [10.652, 10.058, 6.152], [4.14, 8.498, 0.152], [6.069, 4.58, 6.448], [6.423, 6.96, 0.294], [0.873, 2.202, 4.211], [0.764, 2.131, 10.668], [3.404, 2.532, 0.151], [7.352, 0.803, 2.456], [1.481, 3.312, 6.309], [8.69, 0.892, 4.779], [3.786, 1.414, 2.938], [4.007, 7.106, 4.478], [5.552, 1.842, 5.431], [10.51, 10.477, 10.248], [0.632, 6.19, 1.952], [2.429, 3.384, 8.825], [10.686, 8.271, 3.961], [9.31, 6.93, 0.288], [8.624, 4.954, 7.378], [8.237, 8.425, 9.129], [6.243, 2.502, 10.621], [7.567, 10.638, 10.646], [6.191, 10.617, 7.907], [7.606, 4.397, 1.578], [5.309, 3.274, 2.298], [1.735, 10.129, 4.638], [7.108, 6.718, 7.709], [10.029, 1.647, 6.866], [5.257, 8.719, 6.285], [7.561, 2.501, 7.445], [1.417, 3.568, 1.894], [7.506, 3.06, 3.793]], "Si": [[0.7, 8.959, 5.197], [4.904, 8.402, 4.722], [1.314, 7.143, 7.701], [7.48, 10.237, 1.515], [0.556, 3.64, 4.969], [6.628, 3.957, 2.809], [8.369, 1.674, 3.442], [1.523, 5.034, 2.615], [4.633, 9.706, 1.199], [7.157, 6.715, 3.816], [7.322, 5.544, 6.613], [1.386, 4.057, 7.795], [5.093, 7.236, 10.233]]}}, "structure_relaxed_by_dft": {"cubic_cell_side_angstrom": 10.698, "positions_angstrom": {"Al": [[7.805, 6.073, 0.862], [9.192, 3.295, 6.975], [4.682, 2.016, 1.212], [1.884, 3.498, 10.695], [4.155, 5.514, 3.753], [3.44, 9.068, 9.06], [4.1, 2.34, 4.388], [7.626, 3.495, 0.016], [0.54, 1.992, 2.033], [8.892, 9.785, 9.951], [2.791, 10.646, 3.256], [9.0, 0.104, 6.367], [5.934, 2.905, 6.743], [1.253, 10.156, 0.522]], "Hf": [[8.843, 6.46, 8.943], [3.221, 1.425, 9.054], [6.87, 8.743, 7.607], [10.348, 1.515, 9.081], [6.945, 1.343, 9.054], [1.193, 1.032, 6.002], [10.091, 7.777, 1.996], [2.241, 6.736, 0.368], [4.754, 0.116, 6.298]], "O": [[2.562, 10.349, 10.063], [8.056, 9.335, 6.246], [4.95, 2.078, 8.044], [3.575, 10.338, 7.835], [3.825, 4.022, 4.489], [1.74, 5.564, 7.429], [7.805, 6.216, 5.178], [3.165, 1.321, 5.627], [3.037, 5.68, 2.315], [4.777, 0.376, 0.457], [4.334, 9.893, 4.447], [0.998, 8.423, 0.865], [8.212, 6.756, 2.578], [6.065, 5.442, 3.393], [10.506, 7.108, 8.167], [1.353, 0.406, 2.036], [1.423, 5.172, 10.404], [3.349, 9.415, 2.186], [1.431, 7.91, 6.218], [8.65, 2.37, 9.864], [7.843, 5.044, 9.985], [5.089, 8.118, 8.834], [1.134, 4.887, 4.177], [9.739, 3.806, 5.371], [2.234, 7.757, 8.875], [6.33, 8.05, 3.962], [8.797, 9.319, 1.406], [8.762, 0.184, 8.436], [9.551, 2.055, 2.427], [10.556, 3.637, 8.284], [1.461, 1.128, 8.049], [6.062, 9.293, 1.709], [3.99, 6.027, 10.308], [10.626, 10.017, 6.149], [4.068, 8.405, 0.181], [6.071, 4.586, 6.381], [6.386, 6.951, 0.349], [0.859, 2.159, 4.208], [0.656, 2.181, 0.064], [3.354, 2.498, 0.162], [7.346, 0.724, 2.499], [1.458, 3.283, 6.304], [8.678, 0.877, 4.793], [3.776, 1.409, 2.908], [4.018, 7.079, 4.484], [5.547, 1.843, 5.392], [10.487, 10.459, 10.239], [0.646, 6.175, 1.981], [2.389, 3.357, 8.825], [10.607, 8.285, 3.911], [9.321, 6.812, 0.281], [8.611, 4.951, 7.356], [8.208, 8.383, 9.173], [6.184, 2.494, 10.61], [7.44, 10.649, 10.591], [6.177, 10.619, 7.836], [7.603, 4.381, 1.584], [5.294, 3.269, 2.291], [1.734, 10.098, 4.617], [7.079, 6.715, 7.675], [9.977, 1.626, 6.892], [5.277, 8.694, 6.274], [7.539, 2.506, 7.401], [1.458, 3.578, 1.9], [7.489, 3.027, 3.79]], "Si": [[0.69, 8.932, 5.163], [4.911, 8.381, 4.714], [1.318, 7.116, 7.647], [7.4, 10.183, 1.476], [0.545, 3.597, 4.939], [6.618, 3.935, 2.811], [8.362, 1.645, 3.447], [1.552, 5.025, 2.639], [4.564, 9.648, 1.195], [7.161, 6.704, 3.803], [7.322, 5.549, 6.579], [1.363, 4.04, 7.778], [5.078, 7.193, 10.198]]}}, "run_times": ["melt and quench on the learned potential PET-MAD-S 1.6 (with VASP's single points, to correct its pressure), 6 runs (96 to 101 atoms): 3,036 to 5,964 s each on 4 vCPUs (AMD EPYC, Intel Xeon).", "r²SCAN+rVV10 relaxation in VASP, 6 runs (96 to 101 atoms): 187 to 845 s each on 16 vCPUs (AMD EPYC, Intel Xeon).", "r²SCAN response to a field in VASP, 4 runs (96 to 101 atoms): 838 to 1,474 s each on 16 vCPUs (AMD EPYC, Intel Xeon).", "r²SCAN+rVV10 force constants in VASP, 4 runs (96 to 101 atoms): 490 to 913 s each on 16 vCPUs (AMD EPYC, Intel Xeon).", "r²SCAN+rVV10 elastic constants in VASP, 5 runs (96 to 101 atoms): 483 to 1,029 s each on 16 vCPUs (AMD EPYC, Intel Xeon).", "HSE06 levels in VASP, 4 runs (96 to 101 atoms): 103 to 145 s each on 16 vCPUs (AMD EPYC, Intel Xeon).", "r²SCAN optical spectrum in VASP, 4 runs (96 to 101 atoms): 536 to 600 s each on 16 vCPUs (AMD EPYC, Intel Xeon).", "r²SCAN+rVV10 elastic constants in VASP, with no result: 997 s on 16 vCPUs (AMD EPYC).", "r²SCAN response to a field in VASP (again, by damped steps, as the Born charges had missed their sum rule) (99 atoms): 1,184 s on 16 vCPUs (AMD EPYC)."]}